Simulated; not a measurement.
{"material": "amorphous Ge₄₄Se₄₄Te₁₂", "nominal_atomic_percent": {"Ge": 44.0, "Se": 44.0, "Te": 12.0}, "how_its_cells_were_made": "A learned potential (a NEP) cooled 6 melts of about 100 atoms (starting temperature 1200 K) at 0.7 K/ps, under 0.3 GPa, and another, PET-MAD, annealed them. VASP, in r²SCAN+rVV10 without spin, then relaxed each glass's atoms and volume at 0 K. The melts were cooled under a load, which was chosen to bring six trial glasses near their measured densities. So fast a quench leaves more disorder than a real glass has, and the composition may really crystallise or unmix.", "cell": "Number 1 of 6. One cell's values scatter about the glass's.", "atoms_in_the_cell": {"Ge": 44, "Se": 44, "Te": 12}, "structure": {"method": "A learned potential's quench, last relaxed in r²SCAN+rVV10 by our DFT code.", "cubic_cell_side_angstrom": 14.208, "positions_angstrom": {"Ge": [[13.63, 9.76, 9.19], [2.29, 1.47, 12.56], [6.26, 10.19, 4.14], [10.61, 2.4, 0.85], [9.75, 8.27, 3.68], [3.81, 1.44, 2.33], [0.68, 13.58, 3.65], [6.86, 6.64, 2.91], [5.04, 5.06, 11.95], [9.35, 12.82, 14.01], [6.51, 4.52, 9.21], [6.17, 4.29, 3.68], [12.0, 7.95, 11.37], [7.95, 1.3, 7.96], [2.37, 11.49, 4.36], [12.57, 0.51, 12.67], [9.4, 13.28, 11.47], [5.48, 8.57, 11.25], [3.84, 3.69, 6.89], [11.9, 9.63, 6.1], [2.41, 5.7, 3.85], [11.82, 11.37, 4.27], [6.12, 13.06, 9.88], [0.15, 6.07, 9.5], [8.82, 12.38, 5.83], [14.01, 9.0, 2.56], [1.21, 1.23, 1.95], [13.03, 4.11, 3.08], [3.67, 4.31, 14.06], [13.92, 3.33, 7.12], [8.72, 6.81, 11.16], [3.34, 8.0, 3.16], [1.56, 8.89, 11.55], [12.57, 6.39, 3.76], [5.95, 12.18, 13.5], [11.77, 1.03, 9.06], [7.7, 9.64, 1.21], [12.67, 13.08, 7.52], [1.87, 0.54, 5.59], [2.99, 12.22, 11.64], [10.55, 9.92, 11.65], [1.36, 5.2, 13.93], [0.21, 3.41, 1.15], [5.27, 13.67, 5.63]], "Se": [[0.86, 11.19, 11.58], [13.99, 7.72, 12.66], [14.05, 10.66, 6.93], [13.11, 11.17, 2.26], [13.98, 2.77, 4.79], [13.67, 0.58, 10.53], [3.47, 8.28, 12.76], [7.47, 7.99, 4.87], [6.72, 11.36, 6.42], [7.3, 12.91, 1.08], [3.02, 12.75, 6.53], [8.7, 7.22, 1.45], [2.93, 0.17, 10.68], [6.02, 3.07, 11.03], [14.12, 7.99, 4.73], [12.01, 3.46, 8.46], [10.7, 3.56, 2.91], [0.77, 5.44, 7.2], [1.56, 8.32, 9.22], [10.56, 11.57, 7.33], [10.66, 6.29, 12.43], [11.46, 11.99, 10.97], [5.24, 7.92, 1.64], [1.94, 9.29, 1.62], [3.64, 12.19, 13.94], [6.87, 6.58, 12.7], [4.08, 4.41, 2.27], [0.85, 0.11, 13.95], [8.68, 5.49, 9.23], [9.43, 11.55, 3.7], [8.32, 12.35, 9.5], [10.57, 6.31, 4.97], [5.56, 0.52, 8.31], [6.85, 10.09, 12.94], [4.06, 9.37, 5.05], [8.56, 0.49, 5.65], [12.45, 7.45, 1.6], [12.22, 7.46, 9.02], [0.97, 1.35, 7.71], [6.42, 14.0, 12.05], [4.16, 5.76, 5.56], [3.75, 1.95, 5.0], [8.81, 9.03, 10.26], [4.29, 1.96, 13.81]], "Te": [[10.0, 1.57, 11.11], [6.7, 3.56, 6.8], [10.29, 10.32, 0.05], [10.85, 14.11, 1.51], [4.43, 11.05, 9.79], [1.38, 3.73, 11.64], [7.29, 2.33, 2.28], [8.31, 2.79, 13.96], [4.41, 6.06, 9.54], [12.55, 3.2, 13.49], [4.29, 12.83, 2.95], [12.45, 13.89, 4.87]]}}, "density": {"method": "The volume that VASP's r²SCAN+rVV10 gave after the learned potential's quench.", "known_error": "It was about 4% under the measured density in 32 chalcogenide glasses and films.", "g_per_cm3": 4.75}, "thermal_conductivity": {"method": "Calculated by the harmonic theory of Allen and Feldman, in r²SCAN+rVV10 without spin, by our plane-wave PAW DFT code. That relaxed the cell's atoms again at its volume, to 0.003 eV/Å, and found its force constants by perturbation theory, at 300 eV and Γ. They were interpolated to 4×4×4 wavevectors, with the long-ranged forces of the Born charges. A mode's diffusivity sums its couplings to the others by the heat flux, and we gave that sum's delta function a Gaussian's standard deviation of 0.39 meV, which is four spacings of the lower half of the modes. The modes have Bose–Einstein statistics, and the structure is frozen at every temperature. Anharmonicity, the long free paths of sound waves, any electrons' heat and a film's interfaces are left out.", "known_error": "It usually reads low, and it failed its check on changes. For about 35 chalcogenide glasses and films at room temperature, it gave a median of about 0.75 of the measured value, and 0.6 to 1.15 for eight in ten. Most bulk selenides read about 0.7, as did Ge₂Sb₂Te₅, the best-measured film, while one laboratory's films and two Te-rich glasses mostly read high. It followed the changes among bulk Ge–Ga–Se glasses, but among like tellurides it did worse than assuming none. Other temperatures are unchecked, and many such glasses soften or crystallise below 600 K.", "at_300_k_w_per_m_k": 0.172, "along_x_y_and_z_at_300_k_w_per_m_k": [0.193, 0.183, 0.14], "by_temperature_w_per_m_k": {"100 K": 0.154, "150 K": 0.164, "200 K": 0.168, "250 K": 0.171, "300 K": 0.172, "400 K": 0.173, "500 K": 0.174, "600 K": 0.174}}, "dielectric_response": {"method": "Perturbation theory in r²SCAN+rVV10 by our DFT code, on one shifted k-point, with the ions' part from the harmonic modes at Γ. One soft mode can dominate that part in a cell.", "known_error": "These weren't checked against measurements, and defect levels in a quenched cell's gap can inflate them. In 99 chalcogenide cells the electronic constant was a median 6% above that of a method in VASP, and the static one 9%. In this cell, the program warned that the k-points may be too few for this response.", "electronic_dielectric_constant": 10.7, "static_dielectric_constant": 20.3, "mean_born_charges_e": {"Ge": 2.16, "Se": -1.81, "Te": -1.27}}, "run_times": ["r²SCAN+rVV10 relaxation, perturbation theory with a field and Allen–Feldman sums in our DFT code (100 atoms): 1,421 s on 16 vCPUs (Intel Xeon)."]}